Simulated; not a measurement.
{"formula": "V2Ni9Sb", "space_group": "P4/mmm", "property": "magnetic moments under pressure", "method": {"name": "r²SCAN, from cells of slightly less and more volume with the shape and atoms relaxed, at 0 K", "program": "dft", "known_error": "In our tests of r²SCAN on three strongly magnetic metals, the net moment's fall with pressure was within 12% of the measured one in two of them, but three times too small in YFe₂, and in 29 crystals whose d ln m/d ln V was 1 or more, another meta-GGA found no magnetic order in half, and typically differed by a factor of two in the rest."}, "notes": ["The values leave out spin–orbit coupling."], "caution": "The crystal's structure or ground state is in some doubt; see the notes after the results.", "structure": {"cell": {"a": 3.583, "c": 10.747}, "sites": [["V", "2g", 0, 0, 0.3364], ["Ni", "1c", 0.5, 0.5, 0], ["Ni", "2e", 0, 0.5, 0.5], ["Ni", "2h", 0.5, 0.5, 0.3411], ["Ni", "4i", 0, 0.5, 0.1824], ["Sb", "1a", 0, 0, 0]], "relaxed_in": "r²SCAN", "starting_structure": "a calculated one from the Alexandria database"}, "values": {"log_moment_slope_with_log_volume": 4.27, "hydrostatic_bulk_modulus_GPa": 210}, "ground_state": {"method": "r²SCAN", "program": "dft", "energy_above_hull_meV_per_atom": 49, "magnetic_order": "antiferromagnetic"}, "notes_on_the_results": {"notes": ["With 2% less and more volume (steps of 0.02 in ln V), and the shape and atoms relaxed, in the same magnetic order, the pressure changes by +4.41 and −3.99 GPa, which is a bulk modulus of 210 GPa. Each 1% of volume changes a by 0.32% and c by 0.37%.", "The integral of the spin density's size, which is 0.15 μB per atom, changes by −8.05% when squeezed and by +9.04% when stretched, so d ln m/d ln V is 4.27.", "The remaining notes are on the crystal's structure and ground state.", "DFT often gives a metal weak moments that the real one lacks, so this one's may not be real."]}, "run_times": {"this_property": ["r²SCAN relaxation in a fixed cell, 7 runs (24 atoms, 300 k-points, spin-polarised): from 44 s (3 steps) to 3.2 min (4 steps) on 16 vCPUs, summing to 11 min."]}}